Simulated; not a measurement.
{"material": "amorphous SiO₂/largely crystalline HfO₂ with an oxide layer of 50% La and 50% Pa", "family": "dipole layers between amorphous silica and largely crystalline hafnia", "design": {"dopant": "La", "codopant": "Pa", "share": 50}, "added_cations_1e14_per_cm2": {"La": 3.63, "Pa": 3.63}, "method": "Learned potentials made this structure. NEP89 quenched the two films, and PET-MAD relaxed them, and then, with every mass set to 25 u, melted the middle of the stack at 5000 K, held it at 3200 K for 4.5 ps, cooled it to 1400 K in 9 ps and then to 100 K, and relaxed it. r²SCAN at 500 eV (PAW, Γ point, dipole correction) then relaxed it for up to 12 steps, towards 0.12 eV/Å. Atoms tagged 0 stayed where the potentials put them, and those tagged 2 moved as one body. The undoped stacks' and crystalline oxides' values were calculated beforehand in the DFT code, with the same PAW files. A threshold shift is the vacuum step of a blank, which is the same stack with a layer of HfO₂, less this stack's.", "check_against_measurements": "This method missed its check: for six elements, differences between mean shifts were 0.32 V off, where 0.25 was allowed and predicting no change gives 0.44. That supports a large change's direction, and not its size. The other quantities are unchecked. No measured shift was compared for Pa.", "limits": "There is no silicon channel, gate metal or fixed charge, and the layer was put at the interface by hand. The potentials have no explicit long-range electrostatics. PET-MAD's energies favour large dipoles more than r²SCAN's do, so it probably exaggerates differences between layers. The slab's free faces can set its gap. The melt's height is fixed by an assumed volume for each oxide, which the added thickness mostly repeats.", "note": "This is one small glass. Its step scatters from glass to glass by 0.6 to 1.2 V, depending on the layer, so only the mean of many is a prediction. A state's shares are as the DFT code divides it among the atoms, and another division would give other shares.", "zero_of_the_shifts": "The blank only adds HfO₂ to HfO₂, which should shift nothing, yet its vacuum step lies 0.26 ± 0.05 V from that of the stack with no layer, for an unknown cause. So the zero of these shifts is unsure by about that much, and those from the blank were mostly more negative than the measured ones.", "threshold_shift_of_all_cells_V": {"mean": -0.387, "standard_error": 0.07, "cells": 128, "mean_from_the_stack_with_no_layer": -0.122}, "r2SCAN": {"vacuum_step_hafnia_less_silica_eV": -1.482, "slab_gap_eV": 2.53, "highest_filled_state_shares": {"O": 0.93, "Si": 0.03, "Hf": 0.01, "La": 0.01, "Pa": 0.03}, "lowest_empty_state_shares": {"O": 0.1, "Si": 0.01, "Hf": 0.0, "La": 0.0, "Pa": 0.89}, "threshold_shift_V": 0.484, "largest_force_left_eV_per_angstrom": 0.106, "dopants": {"La": {"effective_coordination_number": 5.01, "oxygen_bond_angstrom": 2.421, "share_of_its_oxygens_on_Si": 0.57, "share_of_its_oxygens_on_Hf": 0.57}, "Pa": {"effective_coordination_number": 5.64, "oxygen_bond_angstrom": 2.199, "share_of_its_oxygens_on_Si": 0.36, "share_of_its_oxygens_on_Hf": 0.68}}, "Si_O_Si_bridges": 39, "oxygens_on_one_Si": 18, "O_O_bonds": 0}, "structure_from_the_learned_potentials": {"cell_angstrom": [10.5, 10.5, 30.0], "elements": "O O Si Si Si Si O Si O O O Si O O O O O O O O Si Si Si Si O O O O O O O Si O O O O O O Si O Si O O O Si Si Si Si O O Si Si Si O O O Si O O O O O O Si Si Si O O O O O O Hf O O O Hf O Hf O O Hf Hf O Hf O O O O Hf O Hf Hf O O O O O O O O O O O O O O O O Hf O O Hf Hf O Hf O O O O Hf Hf Hf O Hf Hf Hf Hf O O O O O O Hf O O O O Hf Hf O O Hf O La O O O O O O Pa O O Pa La O O O O O Pa La O O Pa La", "tags": "010000111110011101010010010000100010011011011011111011111011000100110000112111222221222122211122112221212111111212222112121212211211222112112121111111111111111111111111", "positions_angstrom": [[1.488, 1.186, 7.163], [3.689, 1.56, 9.995], [5.208, 3.607, 6.507], [2.001, 6.512, 8.728], [0.108, 1.765, 7.858], [2.524, 10.424, 6.937], [8.342, 4.787, 12.011], [8.214, 1.635, 15.683], [0.18, 1.328, 12.107], [2.485, 3.741, 11.0], [4.596, 3.336, 11.95], [10.142, 4.735, 8.157], [2.964, 9.984, 8.456], [9.7, 8.015, 10.152], [4.52, 9.627, 10.501], [6.667, 1.873, 15.831], [0.076, 7.246, 5.364], [0.177, 6.444, 12.14], [6.92, 10.474, 6.376], [2.758, 7.467, 14.689], [5.449, 0.636, 6.71], [6.545, 5.991, 6.649], [5.429, 9.411, 14.995], [3.738, 6.014, 6.372], [5.057, 3.62, 8.124], [9.093, 10.433, 10.789], [7.717, 6.801, 5.893], [5.443, 2.107, 6.03], [2.614, 6.814, 5.539], [1.752, 9.341, 6.005], [1.89, 7.226, 10.206], [5.653, 4.68, 9.187], [9.348, 0.839, 7.348], [1.266, 7.563, 7.732], [7.276, 8.716, 11.15], [9.539, 5.99, 7.337], [3.376, 6.123, 7.957], [2.786, 1.374, 12.436], [8.234, 3.998, 10.642], [9.103, 8.836, 6.478], [3.394, 2.39, 11.32], [0.233, 1.633, 9.466], [10.342, 3.314, 7.377], [8.634, 2.445, 10.879], [3.777, 4.704, 11.436], [9.23, 7.217, 6.293], [1.358, 1.588, 13.177], [6.877, 8.422, 12.718], [4.524, 5.329, 10.141], [9.162, 4.517, 9.415], [9.792, 1.378, 10.758], [4.172, 0.146, 9.335], [1.885, 3.776, 15.042], [6.715, 3.936, 10.106], [5.546, 7.503, 12.699], [9.193, 2.722, 16.464], [0.475, 7.642, 11.145], [7.96, 9.428, 8.573], [2.408, 2.586, 15.955], [3.941, 9.775, 14.386], [6.523, 4.466, 6.081], [3.907, 4.44, 5.944], [3.986, 0.092, 6.19], [8.47, 9.101, 10.102], [1.427, 7.761, 6.115], [8.323, 10.082, 7.146], [3.557, 5.913, 12.442], [3.124, 4.811, 14.828], [5.176, 6.732, 6.182], [1.083, 5.178, 8.768], [6.45, 5.825, 8.299], [5.37, 0.556, 8.329], [5.81, 9.325, 18.542], [5.96, 8.03, 20.24], [7.518, 4.162, 22.814], [5.74, 0.171, 20.998], [2.384, 6.254, 16.424], [9.258, 8.084, 20.158], [7.519, 7.942, 24.193], [0.523, 6.696, 22.612], [4.019, 4.167, 22.824], [5.769, 5.278, 23.097], [4.017, 7.945, 24.199], [9.254, 5.591, 21.046], [5.769, 0.034, 23.106], [0.519, 4.166, 22.823], [9.268, 1.396, 24.586], [7.157, 8.083, 17.624], [2.268, 1.401, 24.593], [4.018, 2.697, 24.217], [5.769, 1.398, 24.584], [2.449, 4.08, 19.461], [7.639, 6.874, 20.532], [5.871, 5.592, 21.032], [2.269, 9.094, 24.63], [2.268, 3.846, 24.636], [7.436, 0.003, 18.909], [0.454, 3.046, 19.164], [9.265, 3.842, 24.635], [0.521, 9.42, 22.814], [4.011, 1.448, 22.63], [10.363, 6.082, 18.637], [2.267, 6.651, 24.577], [9.326, 0.646, 20.95], [7.517, 1.444, 22.628], [5.745, 2.637, 20.862], [4.098, 8.153, 18.629], [2.067, 5.456, 20.911], [7.852, 2.889, 19.344], [7.446, 1.294, 20.488], [7.453, 5.738, 18.865], [4.006, 6.696, 22.613], [0.369, 6.807, 20.49], [0.52, 7.944, 24.198], [5.771, 9.09, 24.625], [2.269, 0.04, 23.111], [7.519, 9.416, 22.807], [1.203, 3.102, 13.708], [4.338, 6.215, 16.513], [4.017, 9.421, 22.814], [2.111, 9.308, 15.371], [0.518, 2.697, 24.218], [2.482, 9.481, 18.684], [9.27, 6.646, 24.565], [0.686, 1.351, 20.402], [9.268, 5.277, 23.097], [2.268, 5.284, 23.102], [4.069, 7.018, 20.356], [0.649, 10.468, 18.886], [5.772, 3.843, 24.636], [6.016, 4.128, 17.264], [2.338, 2.586, 20.817], [5.767, 6.649, 24.564], [0.52, 1.448, 22.631], [7.518, 2.695, 24.214], [4.217, 0.221, 18.843], [2.081, 7.918, 20.115], [9.267, 9.087, 24.623], [8.765, 0.08, 16.077], [4.552, 6.263, 14.248], [9.27, 0.034, 23.106], [1.856, 4.795, 17.713], [7.517, 6.69, 22.61], [4.065, 1.423, 20.518], [0.725, 4.894, 15.524], [3.385, 8.502, 11.983], [4.084, 5.407, 19.242], [6.511, 9.748, 13.723], [4.02, 2.813, 18.888], [6.275, 5.372, 14.68], [1.732, 8.069, 17.134], [2.364, 0.107, 20.831], [9.456, 9.991, 13.988], [5.534, 10.034, 16.494], [8.297, 7.993, 13.443], [9.908, 4.35, 17.63], [4.453, 1.788, 16.658], [8.705, 5.63, 16.304], [1.031, 8.917, 11.986], [1.134, 0.386, 14.258], [5.659, 7.825, 15.204], [8.741, 1.452, 14.094], [6.61, 6.144, 16.634], [9.339, 5.682, 13.722], [0.038, 8.718, 15.084], [2.667, 10.421, 16.852], [6.036, 4.095, 19.347], [9.277, 9.276, 18.018]]}, "structure_after_r2SCAN": {"cell_angstrom": [10.5, 10.5, 30.0], "elements": "O O Si Si Si Si O Si O O O Si O O O O O O O O Si Si Si Si O O O O O O O Si O O O O O O Si O Si O O O Si Si Si Si O O Si Si Si O O O Si O O O O O O Si Si Si O O O O O O Hf O O O Hf O Hf O O Hf Hf O Hf O O O O Hf O Hf Hf O O O O O O O O O O O O O O O O Hf O O Hf Hf O Hf O O O O Hf Hf Hf O Hf Hf Hf Hf O O O O O O Hf O O O O Hf Hf O O Hf O La O O O O O O Pa O O Pa La O O O O O Pa La O O Pa La", "tags": "010000111110011101010010010000100010011011011011111011111011000100110000112111222221222122211122112221212111111212222112121212211211222112112121111111111111111111111111", "positions_angstrom": [[1.488, 1.186, 7.163], [3.724, 1.576, 9.972], [5.208, 3.607, 6.507], [2.001, 6.512, 8.728], [0.108, 1.765, 7.858], [2.524, 10.424, 6.937], [8.252, 4.795, 11.961], [8.524, 1.409, 15.53], [0.372, 1.185, 12.022], [2.524, 3.713, 11.016], [4.659, 3.359, 11.944], [10.142, 4.735, 8.157], [2.964, 9.984, 8.456], [9.747, 7.98, 10.112], [4.507, 9.622, 10.509], [6.987, 1.717, 15.654], [0.076, 7.246, 5.364], [0.238, 6.242, 12.009], [6.92, 10.474, 6.376], [3.037, 7.378, 14.61], [5.449, 0.636, 6.71], [6.545, 5.991, 6.649], [5.724, 9.259, 14.974], [3.738, 6.014, 6.372], [5.057, 3.62, 8.124], [9.139, 10.404, 10.777], [7.717, 6.801, 5.893], [5.443, 2.107, 6.03], [2.614, 6.814, 5.539], [1.752, 9.341, 6.005], [1.913, 7.245, 10.207], [5.653, 4.68, 9.187], [9.348, 0.839, 7.348], [1.266, 7.563, 7.732], [7.348, 8.651, 11.099], [9.539, 5.99, 7.337], [3.376, 6.123, 7.957], [2.95, 1.331, 12.436], [8.229, 3.959, 10.617], [9.103, 8.836, 6.478], [3.479, 2.384, 11.316], [0.246, 1.622, 9.456], [10.342, 3.314, 7.377], [8.736, 2.447, 10.96], [3.799, 4.694, 11.419], [9.23, 7.217, 6.293], [1.499, 1.465, 13.139], [7.048, 8.3, 12.664], [4.534, 5.337, 10.131], [9.158, 4.496, 9.406], [9.858, 1.344, 10.773], [4.172, 0.146, 9.335], [2.102, 3.614, 14.943], [6.72, 3.863, 10.054], [5.68, 7.427, 12.652], [9.495, 2.524, 16.304], [0.471, 7.534, 11.132], [7.96, 9.428, 8.573], [2.72, 2.396, 15.748], [4.234, 9.684, 14.399], [6.523, 4.466, 6.081], [3.907, 4.44, 5.944], [3.986, 0.092, 6.19], [8.526, 9.078, 10.068], [1.427, 7.761, 6.115], [8.323, 10.082, 7.146], [3.624, 5.927, 12.4], [3.285, 4.688, 14.645], [5.176, 6.732, 6.182], [1.083, 5.178, 8.768], [6.45, 5.825, 8.299], [5.37, 0.556, 8.329], [6.27, 9.148, 18.572], [6.414, 7.712, 20.132], [8.013, 3.848, 22.598], [6.247, -0.161, 20.708], [2.637, 6.069, 16.32], [9.731, 7.791, 19.984], [8.013, 7.628, 23.977], [1.018, 6.382, 22.396], [4.513, 3.853, 22.608], [6.264, 4.964, 22.882], [4.511, 7.631, 23.983], [9.739, 5.279, 20.822], [6.263, -0.28, 22.89], [1.013, 3.852, 22.608], [9.763, 1.082, 24.37], [7.554, 7.833, 17.582], [2.762, 1.087, 24.377], [4.513, 2.383, 24.001], [6.263, 1.084, 24.368], [2.902, 3.809, 19.262], [8.118, 6.582, 20.315], [6.383, 5.255, 20.82], [2.763, 8.78, 24.414], [2.763, 3.532, 24.421], [7.985, -0.247, 18.708], [0.878, 2.811, 18.999], [9.759, 3.528, 24.419], [1.016, 9.106, 22.598], [4.505, 1.134, 22.414], [10.779, 5.865, 18.403], [2.762, 6.337, 24.361], [9.805, 0.386, 20.777], [8.012, 1.13, 22.412], [6.259, 2.318, 20.645], [4.55, 7.942, 18.519], [2.54, 5.172, 20.709], [8.348, 2.641, 19.092], [7.97, 1.032, 20.258], [7.942, 5.395, 18.664], [4.501, 6.382, 22.397], [0.828, 6.531, 20.288], [1.015, 7.63, 23.982], [6.265, 8.776, 24.409], [2.763, -0.274, 22.895], [8.013, 9.102, 22.591], [1.268, 2.97, 13.671], [4.592, 5.972, 16.326], [4.511, 9.107, 22.598], [2.387, 9.179, 15.348], [1.013, 2.383, 24.002], [2.919, 9.256, 18.606], [9.764, 6.332, 24.349], [1.129, 1.1, 20.194], [9.763, 4.963, 22.881], [2.763, 4.97, 22.886], [4.501, 6.739, 20.188], [1.043, 10.19, 18.742], [6.266, 3.529, 24.42], [6.344, 3.991, 17.102], [2.81, 2.303, 20.617], [6.261, 6.335, 24.348], [1.015, 1.134, 22.415], [8.013, 2.381, 23.998], [4.656, 0.004, 18.676], [2.535, 7.641, 19.984], [9.762, 8.773, 24.407], [9.054, -0.134, 15.926], [4.793, 6.126, 14.155], [9.764, -0.28, 22.891], [2.276, 4.595, 17.593], [8.011, 6.376, 22.394], [4.536, 1.176, 20.323], [0.957, 4.697, 15.524], [3.473, 8.402, 11.983], [4.558, 5.146, 19.072], [6.774, 9.598, 13.697], [4.508, 2.58, 18.716], [6.591, 5.302, 14.536], [2.062, 7.91, 17.074], [2.84, -0.176, 20.618], [9.768, 9.722, 13.839], [5.93, 9.859, 16.458], [8.493, 7.817, 13.311], [10.144, 4.11, 17.56], [4.775, 1.553, 16.462], [8.95, 5.417, 16.17], [0.898, 8.777, 12.113], [1.36, 0.204, 14.174], [5.906, 7.665, 15.172], [9.053, 1.197, 13.949], [6.89, 5.988, 16.509], [9.452, 5.416, 13.644], [0.294, 8.557, 15.124], [3.003, 10.269, 16.798], [6.472, 3.808, 19.169], [9.749, 8.933, 17.74]]}, "run_times": ["melt and quench of 2 cells with the learned potential PET-MAD, 64 runs (168 atoms): 1,933 to 6,230 s each on 4 vCPUs (AMD EPYC, Intel Xeon).", "r²SCAN relaxation, 128 runs (168 atoms): 371 to 2,107 s each on 16 vCPUs (AMD EPYC, Intel Xeon).", "HSE06 single point, 4 runs (168 atoms): 621 to 896 s each on 16 vCPUs (AMD EPYC, Intel Xeon)."]}